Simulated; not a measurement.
{"formula": "Sr3LaMn2Ti2O12", "space_group": "R-3m", "property": "orbital make-up of the electronic states", "method": {"name": "r²SCAN+U (U = 1.7 eV on Mn and 1.4 eV on Ti), with Löwdin's projections of the states", "program": "our DFT code", "known_error": "In our tests on eleven compounds of Cr to Ni, VASP's U, which acts on other orbitals than our DFT code's, gave the d states 1 to 9 points more of the valence edge, in one made the lowest empty state another band's, and moved the d states' centre up by up to 0.4 eV and the anion's p down by up to 0.6 in the five where those were compared, while another choice of orbitals often changes a share by 10 to 60% of itself."}, "notes": ["Our DFT code projects the states on free atoms' orbitals, made orthogonal by Löwdin's method, and our own script averages over energy, so counts and shares are approximate.", "A shell's centre is the mean energy of the middle 80% of its filled states, over all its element's atoms, and its marks are the means around their 10% and 90% points. Its count includes its share of the bonds, so a formally empty shell has one too.", "What a shell has below the lowest energy that is counted, as in the 2s bands of N, O and F, is left out, so its count can be short.", "Energies are from the valence-band top, and states are counted down to −12 eV. A shell may have gaps between its marks, so its centre is a mean and needn't be a level. Weight in a distant band can pull a mark far out, and the centre too.", "The U lowers the filled states of the shell that it acts on and raises the empty ones, so these figures depend on its size.", "The shares of the highest filled and the lowest empty state are means over any states that are degenerate with them. Those within 0.3 eV can differ, since a flatter band nearby can outweigh that state.", "The rest of the states lies in shells that aren't named, such as most elements' outer s, or in no orbital, as between the atoms. Most metals' empty p shells aren't projected on, so their neighbours' counts and shares take in part of that weight.", "The empty d shell of Sr is projected on for the shares, and not for the counts.", "The d shells of Sr and La are wide enough to take in part of the neighbours' states, so their weight in the filled states can be too high.", "The f shell of La is empty in the free atom, so its count is mixed in from other states, and its weight in the filled states depends much on the projection.", "The remaining notes are on the crystal's structure and ground state.", "In our tests on oxides, the gap in r²SCAN with a U missed measured ones by 0.5 eV on average, and was about as often too wide as too narrow.", "r²SCAN+U can choose the wrong magnetic order, or give one to a crystal that really has none."], "caution": "The crystal's structure or ground state is in some doubt; see the notes after the results.", "structure": {"cell": {"a": 5.497, "c": 26.894}, "sites": [["Sr", "3a", 0, 0, 0], ["Sr", "6c", 0, 0, 0.2489], ["La", "3b", 0, 0, 0.5], ["Mn", "6c", 0, 0, 0.1254], ["Ti", "6c", 0, 0, 0.3753], ["O", "9d", 0.5, 0, 0.5], ["O", "9e", 0.5, 0, 0], ["O", "18h", 0.1646, 0.8354, 0.5817]], "relaxed_in": "r²SCAN+U (U = 1.7 eV on Mn and 1.4 eV on Ti)", "starting_structure": "a calculated one from the Alexandria database"}, "values": {"filled_shells": {"La 5d": {"electrons_per_atom": 1.1, "centre_eV": -3.77, "lower_mark_eV": -5.8, "upper_mark_eV": -2.0}, "La 4f": {"electrons_per_atom": 0.2, "centre_eV": -2.73, "lower_mark_eV": -5.1, "upper_mark_eV": -1.5}, "Mn 3d": {"electrons_per_atom": 4.8, "centre_eV": -4.51, "lower_mark_eV": -6.1, "upper_mark_eV": -1.4}, "Ti 3d": {"electrons_per_atom": 1.9, "centre_eV": -4.45, "lower_mark_eV": -5.6, "upper_mark_eV": -2.7}, "O 2p": {"electrons_per_atom": 5.0, "centre_eV": -3.4, "lower_mark_eV": -5.6, "upper_mark_eV": -1.6}}, "shares_within_0.3_eV_of_the_valence_band_top_percent": {"Mn 3d": 50, "O 2p": 38, "Ti 3d": 4, "the rest": 8}, "shares_within_0.3_eV_of_the_conduction_band_bottom_percent": {"Mn 3d": 52, "O 2p": 34, "Ti 3d": 6, "the rest": 7}, "shares_of_the_highest_filled_state_percent": {"Mn 3d": 48, "O 2p": 44, "Ti 3d": 2, "the rest": 7}, "shares_of_the_lowest_empty_state_percent": {"Mn 3d": 60, "O 2p": 19, "Ti 3d": 12, "the rest": 8}}, "ground_state": {"method": "r²SCAN+U", "program": "our DFT code", "energy_above_hull_meV_per_atom": 16, "magnetic_order": "antiferromagnetic"}, "notes_on_the_results": {"notes": ["The remaining notes are on the crystal's structure and ground state.", "Another structure of this formula, one from the Materials Project in space group P1, lies 5 meV per atom below the crystal.", "In its magnetic order, a distortion strains the crystal by up to 1.5% and shifts atoms by up to 0.10 Å, which is averaged out in the structure that is given."]}, "run_times": {"this_property": ["Our DFT code, r²SCAN+U single point with density of states, 2 runs (40 atoms, 45 k-points, 490-point k-mesh for the density of states, spin-polarised): 2.8 to 2.9 min each on 16 vCPUs (AMD EPYC).", "Of these, the runs added for the analysis of the shells (methods run: r²SCAN+U) used 46 vCPU-minutes.", "Of these, the runs added for the analysis of the band edges (methods run: r²SCAN+U) used 44 vCPU-minutes.", "A calculation may also rest on runs that weren't added for it."]}}